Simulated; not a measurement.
{"formula": "Mg3ZnS4", "space_group": "P-43m", "property": "relaxed structure and formation energy", "method": {"name": "r²SCAN", "program": "dft", "known_error": "On compounds other than oxides and halides in our tests, it missed measured formation enthalpies by 0.06 eV per atom and volumes by 1.6% on average. Its competing phases and elements may have used any of our builds. Put on one zero, their energies agreed within 0.13 meV per atom in nine of ten, but about one magnetic run in fifty ended in another state."}, "notes": ["A learned potential took the relaxation's first steps, and DFT finished it. No distortion of lower symmetry was looked for, except any that an order of spins or orbitals brings, so the crystal may be unstable against one.", "The hull is built from a list of measured and predicted phases of these elements, in the same method. Most of those were relaxed by a learned potential and then loosely by DFT, which in a few left the potential's cell as it was.", "The formation energy is relative to hcp Mg, hcp Zn and orthorhombic S₈.", "Our list of phases has no other structure of this formula, so none was compared.", "The gap in r²SCAN is typically 20 to 30% too narrow, by our tests."], "values": {"formation_energy_eV_per_atom": -1.468, "energy_above_hull_meV_per_atom": 35, "cohesive_energy_eV_per_atom": 3.77, "band_gap_eV": 3.58, "gap_is_direct": true, "least_direct_gap_eV": 3.58, "density_g_per_cm3": 2.53, "volume_Å3_per_atom": 21.88, "magnetic_order": "none", "dimensions_of_bonding": 3, "is_polar": false, "nearest_neighbours_Å": {"Zn–S": 2.36, "Mg–S": 2.44}, "neighbours": {"Mg": "4 S at 2.44 Å [MgS₄ tetrahedron]", "Zn": "4 S at 2.36 Å [ZnS₄ tetrahedron]", "S": "1 Zn at 2.36 Å and 3 Mg at 2.44 Å"}, "shortest_distances_of_other_pairs_Å": {"Mg–Mg": 3.96, "Mg–Zn": 3.96}, "lowest_mixture_of_other_formulas": [{"formula": "MgS", "space_group": "Fm-3m", "share_of_atoms": 0.75, "formation_energy_eV_per_atom": -1.677, "structure_is_from": "the Materials Project"}, {"formula": "ZnS", "space_group": "F-43m", "share_of_atoms": 0.25, "formation_energy_eV_per_atom": -0.982, "structure_is_from": "the Materials Project"}], "energy_above_that_mixture_meV_per_atom": 35}, "structure": {"cell": {"a": 5.594}, "sites": [["Mg", "3c", 0, 0.5, 0.5], ["Zn", "1a", 0, 0, 0], ["S", "4e", 0.2437, 0.2437, 0.2437]], "relaxed_in": "r²SCAN", "before_relaxation": {"source": "a calculated one from the Alexandria database", "space_group": "P-43m", "cell": {"a": 5.635}, "sites": [["Mg", "3c", 0, 0.5, 0.5], ["Zn", "1a", 0, 0, 0], ["S", "4e", 0.2442, 0.2442, 0.2442]]}}, "notes_on_the_results": {"notes": ["Through its 4 S, Mg shares corners with 8 Mg (Mg–S–Mg 108°) and 4 Zn. Through its 4 S, Zn shares corners with 12 Mg.", "The relaxed crystal is itself among the listed phases, one from Alexandria.", "No moments survive from a start with parallel spins.", "The band gap is direct, at Γ."]}, "run_times": {"relaxation_and_ground_state": ["The learned potential PET-MAD, first guess at the structure, which DFT may not use (8 atoms): 10 s on 4 vCPUs (Intel Xeon).", "r²SCAN single point, 2 runs (8 atoms): 7 s (256 k-points) and 8 s (54 k-points, spin-polarised) on 4 vCPUs (Intel Xeon).", "r²SCAN relaxation (8 atoms, 54 k-points, 4 steps): 7 s on 4 vCPUs (Intel Xeon 6975P-C).", "r²SCAN single point with band energies, 2 runs (8 atoms, 54 k-points): 5 s (bands at 2 k-points) and 10 s (bands at 36 k-points) on 4 vCPUs.", "Together these used 3.1 vCPU-minutes."]}}